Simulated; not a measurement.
{"formula": "Mn5(SO3)2(SO4)(OH)4·2H2O", "space_group": "P2_1/m", "property": "a calculation that gave no result", "of": {"calculation": "magnetocrystalline anisotropy", "settings": {"functional": "r2SCAN", "self-consistent": false}}, "method": {"name": "magnetocrystalline anisotropy, for the crystal as relaxed in r²SCAN+U (U = 1.7 eV on Mn)", "program": "dft"}, "notes": ["The remaining notes are on the crystal's structure and ground state.", "In our tests on oxides of divalent Mn or Ni, the gap in r²SCAN with a U was mostly too narrow, by up to 1.8 eV.", "r²SCAN+U can choose the wrong magnetic order, or give one to a crystal that really has none."], "caution": "The crystal's structure or ground state is in some doubt; see the notes after the results.", "structure": {"cell": {"a": 7.584, "b": 8.572, "c": 10.863, "beta": 101.24}, "sites": [["Mn", "2e", 0.0541, 0.25, 0.1098], ["Mn", "4f", 0.0558, 0.0496, 0.36], ["Mn", "4f", 0.3092, 0.0511, 0.8943], ["H", "2e", 0.3134, 0.25, 0.3389], ["H", "2e", 0.3785, 0.25, 0.0797], ["H", "4f", 0.0306, 0.5624, 0.1321], ["H", "4f", 0.4107, 0.5153, 0.3354], ["H", "4f", 0.374, 0.6209, 0.4472], ["S", "2e", 0.2362, 0.25, 0.6129], ["S", "2e", 0.648, 0.25, 0.3107], ["S", "2e", 0.669, 0.25, 0.8851], ["O", "2e", 0.1857, 0.25, 0.3049], ["O", "2e", 0.2519, 0.25, 0.7559], ["O", "2e", 0.2702, 0.25, 0.0156], ["O", "2e", 0.5706, 0.25, 0.4258], ["O", "2e", 0.8477, 0.25, 0.3424], ["O", "2e", 0.8734, 0.25, 0.9306], ["O", "4f", 0.0375, 0.5232, 0.841], ["O", "4f", 0.1156, 0.108, 0.5672], ["O", "4f", 0.3178, 0.5571, 0.3757], ["O", "4f", 0.3983, 0.6079, 0.0495], ["O", "4f", 0.4155, 0.6078, 0.7622]], "relaxed_in": "r²SCAN+U (U = 1.7 eV on Mn)", "starting_structure": "a measured one from the Crystallography Open Database"}, "ground_state": {"method": "r²SCAN+U", "program": "dft", "energy_above_hull_meV_per_atom": 31, "magnetic_order": "ferrimagnetic", "kind_of_order_is_decided_in_this_method": false}, "notes_on_the_results": {"notes": ["The anisotropy is not settled, since the spins' response to spin–orbit coupling comes out unstable. An unstable response may be the method's fault, or the calculated collinear order may be no minimum.", "The remaining notes are on the crystal's structure and ground state.", "The magnetic order is undecided, since the lowest states are too close to rank with confidence."]}, "run_times": {"this_calculation": ["r²SCAN single point with force-theorem magnetic anisotropy, stopped by an error, 3 runs (64 atoms, 18 k-points, spin-polarised): 1.8 to 2.2 min each on 16 vCPUs (AMD EPYC), summing to 6.2 min."]}}